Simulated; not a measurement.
{"fragment": "Al(N(CH3)2)Cl2", "formula": "AlC2H6NCl2", "face": "Al₃Sc(111)", "about": "Part of a network of reactions for the thermal atomic layer deposition of Al3Sc on itself. The slab was cut from the crystal at rev-vdW-DF2's lattice (a = 4.094 Å), and is 7.3 Å thick, with its lowest 50% of atoms held and Al and Sc outermost. In rev-vdW-DF2 it had the lowest surface energy of 9 endings of 5 low-index faces that aren't polar, each in its smallest cell, at chemical potentials midway between those of the film's equilibria with its two neighbouring solids. In rev-vdW-DF2's tests of this slab with Cl, CO and an adatom, a finer k-mesh than the energies' moved an energy of adsorption by up to 0.03 eV (2.3%), a wider cell (where the site was the same) by 0.04 eV (2.8%), and more held layers by 0.11 eV (7.6%), where the percentages are of those energies' mean size.", "method": "Plane-wave PAW DFT. rev-vdW-DF2 made the structures and vibrations, from starts that learned potentials proposed, and r²SCAN+rVV10, optB88-vdW and RPBE are single points on those structures. optB88-vdW is close kin to rev-vdW-DF2, so their agreement shows little, and RPBE has no dispersion, so it binds large fragments too weakly. A star marks what is adsorbed. Each fragment is alone in its cell on a clean face, where a film that grows is crowded and rough. Energies are electronic, with no zero-point energy unless they say so. The slab is Al48Sc16, with its lowest 32 atoms held, in a cell of 1.16 nm² by 25 Å, with a dipole correction. Its k-mesh is 2×2 shifted for structures and 3×3 shifted for energies, which are extrapolated from a Gaussian smearing of 0.2 eV. Each energy had a search for lower electronic states. rev-vdW-DF2's also tested for a magnet, and the other methods have spin only where it found one. Free molecules and solids were relaxed in rev-vdW-DF2 too, in cells and meshes of their own, and each method has one cutoff for them and the slab. Atoms count as bonded within 1.22 times the sum of their covalent radii plus 0.1 Å, and hollows of different stacking aren't told apart. Wavenumbers are with the slab held still, so by the reduced mass the stretch of a bond to one of its atoms is too low, by up to about half where that atom is much the lighter.", "search": "The learned potential PET-MAD relaxed 112 starts, which were made by docking it at random sites. It then tried 96 changes to the lowest. Another learned potential relaxed 144 more starts. DFT relaxed 5 of the proposed structures.", "known_errors": ["Against 9 binding energies of H, O and small molecules on Ru, Rh and Ir, derived from measurements, the mean absolute error was 0.33 eV (29% of the mean size) in rev-vdW-DF2, 0.49 (43%) in r²SCAN+rVV10, 0.33 (29%) in optB88-vdW and 0.29 (25%) in RPBE. In rev-vdW-DF2, all of them were too strong. RPBE's error is mostly that of NH₃ and two alkanes, which it binds too weakly or not at all. In rev-vdW-DF2, 7 differences between them of over 0.2 eV (0.61 on average) were 25% off, and 100% had the right sign. So rev-vdW-DF2 missed our pass mark (0.2 eV and 25%, with differences under 50% off and 85% right in sign). Trends between faces are barely tested. No measured case had a halogen, a precursor or a large ligand, or was on Mo or a compound.", "In all 26 whole reactions that were checked against tabulated enthalpies (of metal halides, carbonyls and RuO₄), all four methods put the way from the gaseous precursor to the film too far uphill, by a mean 1.6 to 1.9 eV a molecule (47% to 57% of the mean size). Their spread doesn't show this error, and how it's shared among the steps is unknown.", "A random 75 early fragments were searched again, about three times as hard and from another seed. In rev-vdW-DF2 that found a state over 0.1 eV lower (3% of a mean formation energy) in 6 of them, by at most 0.8 eV. The larger ones among them had had about 50 to 65 starts on PET-MAD, where later ones have 112."], "first_starts_that_became_something_else_on_PET-MAD": {"Al(N(CH3)2)Cl* + Cl*": 4, "Al(N(CH3)2)* + 2 Cl*": 2}, "adsorption_energy_eV": {"reaction": "Al(N(CH3)2)Cl2(g) → Al(N(CH3)2)Cl2*", "rev-vdW-DF2": -2.03, "r²SCAN+rVV10": -2.13, "optB88-vdW": -2.11, "RPBE": -0.82, "range": "1.31 eV, 74% of their mean size (0.10 eV without RPBE)", "signs": "agree"}, "formation_energy_eV": {"reaction": "Al(solid) + 2 CH4(g) + NH3(g) + 2 HCl(g) → Al(N(CH3)2)Cl2* + 3.5 H2(g)", "rev-vdW-DF2": -2.57, "r²SCAN+rVV10": -2.5, "optB88-vdW": -2.95, "RPBE": -0.8, "range": "2.15 eV, 98% of their mean size (0.45 eV without RPBE)", "signs": "agree"}, "desorption": {"about": "Whole, by detailed balance with an ideal gas, assuming that every collision sticks with no barrier, on 15 sites a nm². It may react sooner. The adsorbate's atoms vibrate harmonically on a rigid slab, with imaginary modes and those under 50 cm⁻¹ raised to that, which understates the entropy of what is loosely bound.", "°C": [200, 300, 400], "rev-vdW-DF2_zero_point_change_on_adsorbing_eV": 0.02, "free_energy_of_adsorption_at_10_Pa_eV": {"rev-vdW-DF2": [-0.62, -0.33, -0.05], "r²SCAN+rVV10": [-0.71, -0.43, -0.15], "optB88-vdW": [-0.69, -0.41, -0.13], "RPBE": [0.6, 0.88, 1.17]}, "log10_rate_constant_per_s": {"rev-vdW-DF2": [-2.7, 0.9, 3.4], "r²SCAN+rVV10": [-3.8, 0.0, 2.6], "optB88-vdW": [-3.5, 0.2, 2.8], "RPBE": [10.2, 11.6, 12.5], "range": [14.0, 11.6, 9.9], "range_without_RPBE": [1.1, 0.9, 0.8]}}, "in_rev-vdW-DF2": {"bonded": "Al to 2 Al and 1 Sc; N to 1 Al; Cl to 1 Sc", "bonds_to_the_slab_Å": {"Al1–Al(s)": [2.65, 2.9], "Al1–Sc(s)": [3.07], "N6–Al(s)": [2.08], "Cl12–Sc(s)": [2.65]}, "own_bonds_Å": {"Al1–N6": 1.94, "C2–N6": 1.48, "N6–C7": 1.48, "Al1–Cl11": 2.14, "Al1–Cl12": 2.23}, "bader_charge_e": "not given, as its basins were doubtful", "work_function_eV": {"clean": 4.43, "with_it": 4.5}, "d_band_centre_of_the_bonded_atoms_when_clean_eV": 1.95, "largest_move_of_a_slab_atom_Å": 0.38, "wavenumbers_cm-1": "43 55 70 82 121 141 153 178 188 195 250 256 283 343 374 438 487 538 885 1012 1071 1086 1130 1203 1384 1408 1413 1431 1434 1449 2870 2904 2950 2960 2992 3020", "poses_and_their_eV_above_it_on_the_structures_mesh": [["Al to 2 Al and 1 Sc; N to 1 Al; Cl to 1 Sc", 0.0], ["Al to 2 Al and 1 Sc; N to 1 Sc", 0.18]], "structure_Å": "Al1 0.00 0.00 2.31; C2 1.37 -2.44 3.15; H3 0.52 -3.00 2.76; H4 2.28 -3.06 3.04; H5 1.21 -2.25 4.23; N6 1.55 -1.16 2.42; C7 2.74 -0.49 2.98; H8 2.65 -0.39 4.08; H9 3.65 -1.08 2.76; H10 2.87 0.52 2.56; Cl11 -0.01 1.46 3.87; Cl12 -1.73 -1.39 2.56; Sc(s) -1.41 -1.34 -0.06; Al(s) 1.59 -1.44 0.36; Al(s) 0.05 1.19 -0.06"}, "run_times": ["a search for a fragment's poses with the learned potential PET-MAD (76 atoms): 596 s on 16 vCPUs (AMD EPYC).", "relaxations with a learned potential, and not DFT (76 atoms): 35 s on one shared H100.", "rev-vdW-DF2 relaxation of a slab, 6 runs (64 to 76 atoms): 17 to 122 s each on 16 vCPUs (AMD EPYC).", "rev-vdW-DF2 single point on a slab, with a search for lower electronic states, 3 runs (64 to 76 atoms): 14 to 204 s each on 16 vCPUs (AMD EPYC).", "r²SCAN+rVV10 single point on a slab, with a search for lower electronic states, 2 runs (64 to 76 atoms): 59 to 125 s each on 16 vCPUs (AMD EPYC).", "optB88-vdW single point on a slab, with a search for lower electronic states, 2 runs (64 to 76 atoms): 23 to 46 s each on 16 vCPUs (AMD EPYC).", "RPBE single point on a slab, with a search for lower electronic states, 2 runs (64 to 76 atoms): 12 to 31 s each on 16 vCPUs (AMD EPYC).", "rev-vdW-DF2 force constants of an adsorbate by finite differences in the DFT code, 2 runs (76 atoms): 303 to 419 s each on 16 vCPUs (AMD EPYC)."]}